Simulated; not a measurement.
{"material": "amorphous Y₀.₆Hf₀.₄O₁.₇ on GaN", "family": "amorphous insulators on GaN and silicon carbide", "design": {"channel": "GaN", "host": "Y", "guest": "Hf", "share": 0.4, "nitrogen": 0}, "what": "one periodic stack of amorphous Y₀.₆Hf₀.₄O₁.₇ and GaN(0001), with two interfaces", "formula": "Ga120Hf16Y24H18N120O77", "method": "Quenched from the melt with the learned potential PET-MAD, and partly relaxed in r²SCAN with the channel's inner planes held. The barriers use this stack's line-up, HSE06 edges for the channel, and dielectric-dependent PBE0 edges for the vibrating glass. The channel is two mirrored halves, whose backs are capped with hydrogen and face each other across a gap.", "check_against_measurements": {"summary": "Barriers for holes were compared with 18 photoemission values from three groups, mostly of simple oxides on GaN. A change of insulator within one group's values was 0.63 eV off, against 1.03 eV for predicting no change, but among the metal oxides alone it was hardly better than predicting no change. Barriers for electrons failed the same check (1.6 eV off, no better than no change), and oxynitrides, the interface's own dipole and the other properties are unchecked.", "properties": {"barrier for holes": {"bar": "missed, with an error in a change of 0.63 eV, where 0.5 was allowed and predicting no change gives 1.03", "least_change_taken_as_resolved": "0.65 eV"}}, "failed": {"barrier for electrons": "an error in a change of 1.63 eV, against a bar of 0.50 and 1.60 for predicting no change"}}, "known_limit": "Against 12 measured cases on GaN and SiC, ten of this method's conduction edges were within about 0.8 eV, as often high as low. MgO's was about 3 eV too low, and that of an oxide of Al and Ti 1.5 eV too high. So a change in the barrier for electrons between insulators was no better than predicting none.", "caveats": ["By our own rule, a cell is partly crystallised if its cations' strongest Bragg peak is over half a perfect crystal's. Glassy ones have 0.15 to 0.4 of it, and some lie between.", "The hybrid's gaps of these glasses can miss those of real films by about 2 eV either way. Silica's is 9.9 eV against a measured 8.9 (Afanas'ev and Stesmans, 2000), and MgO's barriers on GaN are 2.3 eV for holes and 0.1 for electrons, against a measured 1.2 and 2.8 (Supardan and colleagues, 2019)."], "quench_ps": 13.8, "partly_crystallised": false, "strongest_bragg_peak_of_the_cations": 0.271, "barriers_ev": {"electrons": 1.759, "holes": 1.084}, "r2scan_gap_at_one_k_point_ev": 1.851, "largest_force_left_ev_angstrom": 0.084, "structure_from_learned_potential": {"lattice_angstrom": [[9.567, 5.524, 0.0], [-9.567, 5.524, 0.0], [0.0, 0.0, 47.108]], "sites_fractional": [["Ga", 0.9994, 0.5022, 0.5954], ["Ga", 0.1683, 0.8323, 0.5959], ["Ga", 0.009, 1.0, 0.5974], ["Ga", 0.1671, 0.3366, 0.5955], ["Ga", 0.3301, 0.6629, 0.5939], ["Ga", 0.3377, 0.1791, 0.594], ["Ga", 0.5046, 0.5076, 0.5948], ["Ga", 0.6663, 0.8368, 0.5964], ["Ga", 0.4998, 0.0048, 0.5984], ["Ga", 0.6683, 0.3365, 0.5957], ["Ga", 0.8339, 0.6731, 0.5942], ["Ga", 0.8353, 0.1674, 0.5992], ["N", 0.1659, 0.6668, 0.5812], ["N", 0.3351, 0.0055, 0.5836], ["N", 0.1673, 0.1708, 0.5817], ["N", 0.3347, 0.4992, 0.5813], ["N", 0.4975, 0.8372, 0.5831], ["N", 0.5061, 0.341, 0.581], ["N", 0.6683, 0.6737, 0.581], ["N", 0.8386, 0.0025, 0.5843], ["N", 0.6684, 0.1668, 0.5838], ["N", 0.8335, 0.5034, 0.5824], ["N", 0.005, 0.8358, 0.5815], ["N", 0.997, 0.3336, 0.5827], ["Ga", 0.1662, 0.6667, 0.5401], ["Ga", 0.3339, 0.0004, 0.5412], ["Ga", 0.1661, 0.1669, 0.5405], ["Ga", 0.3334, 0.4993, 0.5401], ["Ga", 0.5, 0.8344, 0.5411], ["Ga", 0.5012, 0.3346, 0.54], ["Ga", 0.6668, 0.6678, 0.5401], ["Ga", 0.8346, 0.0007, 0.5418], ["Ga", 0.6672, 0.1662, 0.5415], ["Ga", 0.8334, 0.5003, 0.5406], ["Ga", 0.001, 0.8343, 0.5404], ["Ga", 0.999, 0.3327, 0.541], ["N", 0.0, 0.5, 0.5269], ["N", 0.1667, 0.8333, 0.5269], ["N", 0.0, 0.0, 0.5269], ["N", 0.1667, 0.3333, 0.5269], ["N", 0.3333, 0.6667, 0.5269], ["N", 0.3333, 0.1667, 0.5269], ["N", 0.5, 0.5, 0.5269], ["N", 0.6667, 0.8333, 0.5269], ["N", 0.5, 0.0, 0.5269], ["N", 0.6667, 0.3333, 0.5269], ["N", 0.8333, 0.6667, 0.5269], ["N", 0.8333, 0.1667, 0.5269], ["Ga", 0.0, 0.5, 0.4853], ["Ga", 0.1667, 0.8333, 0.4853], ["Ga", 0.0, 0.0, 0.4853], ["Ga", 0.1667, 0.3333, 0.4853], ["Ga", 0.3333, 0.6667, 0.4853], ["Ga", 0.3333, 0.1667, 0.4853], ["Ga", 0.5, 0.5, 0.4853], ["Ga", 0.6667, 0.8333, 0.4853], ["Ga", 0.5, 0.0, 0.4853], ["Ga", 0.6667, 0.3333, 0.4853], ["Ga", 0.8333, 0.6667, 0.4853], ["Ga", 0.8333, 0.1667, 0.4853], ["N", 0.1667, 0.6667, 0.4717], ["N", 0.3333, 1.0, 0.4717], ["N", 0.1667, 0.1667, 0.4717], ["N", 0.3333, 0.5, 0.4717], ["N", 0.5, 0.8333, 0.4717], ["N", 0.5, 0.3333, 0.4717], ["N", 0.6667, 0.6667, 0.4717], ["N", 0.8333, 1.0, 0.4717], ["N", 0.6667, 0.1667, 0.4717], ["N", 0.8333, 0.5, 0.4717], ["N", 0.0, 0.8333, 0.4717], ["N", 1.0, 0.3333, 0.4717], ["Ga", 0.1667, 0.6667, 0.4302], ["Ga", 0.3333, 1.0, 0.4302], ["Ga", 0.1667, 0.1667, 0.4302], ["Ga", 0.3333, 0.5, 0.4302], ["Ga", 0.5, 0.8333, 0.4302], ["Ga", 0.5, 0.3333, 0.4302], ["Ga", 0.6667, 0.6667, 0.4302], ["Ga", 0.8333, 1.0, 0.4302], ["Ga", 0.6667, 0.1667, 0.4302], ["Ga", 0.8333, 0.5, 0.4302], ["Ga", 0.0, 0.8333, 0.4302], ["Ga", 1.0, 0.3333, 0.4302], ["N", 0.0, 0.5, 0.4166], ["N", 0.1667, 0.8333, 0.4166], ["N", 0.0, 0.0, 0.4166], ["N", 0.1667, 0.3333, 0.4166], ["N", 0.3333, 0.6667, 0.4166], ["N", 0.3333, 0.1667, 0.4166], ["N", 0.5, 0.5, 0.4166], ["N", 0.6667, 0.8333, 0.4166], ["N", 0.5, 0.0, 0.4166], ["N", 0.6667, 0.3333, 0.4166], ["N", 0.8333, 0.6667, 0.4166], ["N", 0.8333, 0.1667, 0.4166], ["Ga", 0.0, 0.5, 0.3751], ["Ga", 0.1667, 0.8333, 0.3751], ["Ga", 0.0, 0.0, 0.3751], ["Ga", 0.1667, 0.3333, 0.3751], ["Ga", 0.3333, 0.6667, 0.3751], ["Ga", 0.3333, 0.1667, 0.3751], ["Ga", 0.5, 0.5, 0.3751], ["Ga", 0.6667, 0.8333, 0.3751], ["Ga", 0.5, 0.0, 0.3751], ["Ga", 0.6667, 0.3333, 0.3751], ["Ga", 0.8333, 0.6667, 0.3751], ["Ga", 0.8333, 0.1667, 0.3751], ["N", 0.1667, 0.6667, 0.3615], ["N", 0.3333, 1.0, 0.3615], ["N", 0.1667, 0.1667, 0.3615], ["N", 0.3333, 0.5, 0.3615], ["N", 0.5, 0.8333, 0.3615], ["N", 0.5, 0.3333, 0.3615], ["N", 0.6667, 0.6667, 0.3615], ["N", 0.8333, 1.0, 0.3615], ["N", 0.6667, 0.1667, 0.3615], ["N", 0.8333, 0.5, 0.3615], ["N", 0.0, 0.8333, 0.3615], ["N", 1.0, 0.3333, 0.3615], ["H", 0.3333, 1.0, 0.3398], ["H", 0.1667, 0.1667, 0.3398], ["H", 0.3333, 0.5, 0.3398], ["H", 0.5, 0.8333, 0.3398], ["H", 0.6667, 0.6667, 0.3398], ["H", 0.6667, 0.1667, 0.3398], ["H", 0.8333, 0.5, 0.3398], ["H", 0.0, 0.8333, 0.3398], ["H", 1.0, 0.3333, 0.3398], ["Ga", 0.9991, 0.4896, 0.9983], ["Ga", 0.1596, 0.8245, 0.0005], ["Ga", 0.0075, 0.0022, 0.0021], ["Ga", 0.1585, 0.327, 0.0005], ["Ga", 0.3324, 0.6649, 0.0066], ["Ga", 0.332, 0.1656, 0.0008], ["Ga", 0.5001, 0.5014, 0.9962], ["Ga", 0.6692, 0.8358, 0.9972], ["Ga", 0.4938, 0.9992, 0.9979], ["Ga", 0.6658, 0.3321, 0.0062], ["Ga", 0.8305, 0.6731, 0.0], ["Ga", 0.8292, 0.1611, 0.0001], ["N", 0.1617, 0.6574, 0.0142], ["N", 0.3278, 0.9951, 0.0136], ["N", 0.1704, 0.1703, 0.0153], ["N", 0.3314, 0.496, 0.0126], ["N", 0.5008, 0.8345, 0.0123], ["N", 0.5007, 0.3367, 0.0133], ["N", 0.6604, 0.6659, 0.0127], ["N", 0.8341, 0.9977, 0.0138], ["N", 0.6615, 0.1628, 0.0139], ["N", 0.8349, 0.5021, 0.0118], ["N", 0.9986, 0.83, 0.0152], ["N", 0.9943, 0.3277, 0.0146], ["Ga", 0.1647, 0.6656, 0.0558], ["Ga", 0.3327, 0.9993, 0.0548], ["Ga", 0.1669, 0.1669, 0.0558], ["Ga", 0.3334, 0.4976, 0.0552], ["Ga", 0.5025, 0.8355, 0.055], ["Ga", 0.4987, 0.3342, 0.0554], ["Ga", 0.6654, 0.6668, 0.0542], ["Ga", 0.8335, 0.9994, 0.0549], ["Ga", 0.6662, 0.1648, 0.0556], ["Ga", 0.8354, 0.5022, 0.055], ["Ga", 0.0, 0.8332, 0.0557], ["Ga", 0.9993, 0.3326, 0.0553], ["N", 0.0, 0.5, 0.0687], ["N", 0.1667, 0.8333, 0.0687], ["N", 0.0, 0.0, 0.0687], ["N", 0.1667, 0.3333, 0.0687], ["N", 0.3333, 0.6667, 0.0687], ["N", 0.3333, 0.1667, 0.0687], ["N", 0.5, 0.5, 0.0687], ["N", 0.6667, 0.8333, 0.0687], ["N", 0.5, 0.0, 0.0687], ["N", 0.6667, 0.3333, 0.0687], ["N", 0.8333, 0.6667, 0.0687], ["N", 0.8333, 0.1667, 0.0687], ["Ga", 0.0, 0.5, 0.1103], ["Ga", 0.1667, 0.8333, 0.1103], ["Ga", 0.0, 0.0, 0.1103], ["Ga", 0.1667, 0.3333, 0.1103], ["Ga", 0.3333, 0.6667, 0.1103], ["Ga", 0.3333, 0.1667, 0.1103], ["Ga", 0.5, 0.5, 0.1103], ["Ga", 0.6667, 0.8333, 0.1103], ["Ga", 0.5, 0.0, 0.1103], ["Ga", 0.6667, 0.3333, 0.1103], ["Ga", 0.8333, 0.6667, 0.1103], ["Ga", 0.8333, 0.1667, 0.1103], ["N", 0.1667, 0.6667, 0.1239], ["N", 0.3333, 1.0, 0.1239], ["N", 0.1667, 0.1667, 0.1239], ["N", 0.3333, 0.5, 0.1239], ["N", 0.5, 0.8333, 0.1239], ["N", 0.5, 0.3333, 0.1239], ["N", 0.6667, 0.6667, 0.1239], ["N", 0.8333, 1.0, 0.1239], ["N", 0.6667, 0.1667, 0.1239], ["N", 0.8333, 0.5, 0.1239], ["N", 0.0, 0.8333, 0.1239], ["N", 1.0, 0.3333, 0.1239], ["Ga", 0.1667, 0.6667, 0.1654], ["Ga", 0.3333, 1.0, 0.1654], ["Ga", 0.1667, 0.1667, 0.1654], ["Ga", 0.3333, 0.5, 0.1654], ["Ga", 0.5, 0.8333, 0.1654], ["Ga", 0.5, 0.3333, 0.1654], ["Ga", 0.6667, 0.6667, 0.1654], ["Ga", 0.8333, 1.0, 0.1654], ["Ga", 0.6667, 0.1667, 0.1654], ["Ga", 0.8333, 0.5, 0.1654], ["Ga", 0.0, 0.8333, 0.1654], ["Ga", 1.0, 0.3333, 0.1654], ["N", 0.0, 0.5, 0.179], ["N", 0.1667, 0.8333, 0.179], ["N", 0.0, 0.0, 0.179], ["N", 0.1667, 0.3333, 0.179], ["N", 0.3333, 0.6667, 0.179], ["N", 0.3333, 0.1667, 0.179], ["N", 0.5, 0.5, 0.179], ["N", 0.6667, 0.8333, 0.179], ["N", 0.5, 0.0, 0.179], ["N", 0.6667, 0.3333, 0.179], ["N", 0.8333, 0.6667, 0.179], ["N", 0.8333, 0.1667, 0.179], ["Ga", 0.0, 0.5, 0.2205], ["Ga", 0.1667, 0.8333, 0.2205], ["Ga", 0.0, 0.0, 0.2205], ["Ga", 0.1667, 0.3333, 0.2205], ["Ga", 0.3333, 0.6667, 0.2205], ["Ga", 0.3333, 0.1667, 0.2205], ["Ga", 0.5, 0.5, 0.2205], ["Ga", 0.6667, 0.8333, 0.2205], ["Ga", 0.5, 0.0, 0.2205], ["Ga", 0.6667, 0.3333, 0.2205], ["Ga", 0.8333, 0.6667, 0.2205], ["Ga", 0.8333, 0.1667, 0.2205], ["N", 0.1667, 0.6667, 0.2341], ["N", 0.3333, 1.0, 0.2341], ["N", 0.1667, 0.1667, 0.2341], ["N", 0.3333, 0.5, 0.2341], ["N", 0.5, 0.8333, 0.2341], ["N", 0.5, 0.3333, 0.2341], ["N", 0.6667, 0.6667, 0.2341], ["N", 0.8333, 1.0, 0.2341], ["N", 0.6667, 0.1667, 0.2341], ["N", 0.8333, 0.5, 0.2341], ["N", 0.0, 0.8333, 0.2341], ["N", 1.0, 0.3333, 0.2341], ["H", 0.3333, 1.0, 0.2558], ["H", 0.1667, 0.1667, 0.2558], ["H", 0.3333, 0.5, 0.2558], ["H", 0.5, 0.8333, 0.2558], ["H", 0.6667, 0.6667, 0.2558], ["H", 0.6667, 0.1667, 0.2558], ["H", 0.8333, 0.5, 0.2558], ["H", 0.0, 0.8333, 0.2558], ["H", 1.0, 0.3333, 0.2558], ["O", 0.7035, 0.5044, 0.6797], ["O", 0.2519, 0.1391, 0.9032], ["Y", 0.458, 0.8059, 0.6573], ["O", 0.1535, 0.871, 0.8635], ["Y", 0.272, 0.983, 0.9393], ["O", 0.9189, 0.9006, 0.751], ["O", 0.6729, 0.4156, 0.81], ["Hf", 0.9295, 0.7613, 0.7775], ["O", 0.1271, 0.848, 0.6941], ["O", 0.688, 0.0153, 0.8778], ["Y", 0.299, 0.313, 0.9364], ["O", 0.5904, 0.7922, 0.6929], ["O", 0.3546, 0.7727, 0.744], ["O", 0.0902, 0.3441, 0.688], ["Y", 0.1017, 0.4996, 0.8658], ["O", 0.3891, 0.2482, 0.7913], ["O", 0.99, 0.542, 0.6927], ["O", 0.922, 0.6595, 0.8178], ["O", 0.8023, 0.265, 0.9128], ["Hf", 0.4092, 0.6321, 0.8309], ["Hf", 0.7393, 0.871, 0.7235], ["O", 0.5148, 0.5209, 0.8288], ["O", 0.405, 0.4283, 0.8973], ["Y", 0.2046, 0.7983, 0.8226], ["Y", 0.1622, 0.4407, 0.7814], ["O", 0.5527, 0.222, 0.8646], ["Hf", 0.3354, 0.0607, 0.8738], ["O", 0.0439, 0.0052, 0.9644], ["O", 0.6647, 0.9723, 0.7524], ["Y", 0.6756, 0.1897, 0.6635], ["O", 0.3443, 0.1768, 0.9625], ["O", 0.1494, 0.7873, 0.9627], ["O", 0.6132, 0.1429, 0.8049], ["O", 0.73, 0.6877, 0.7901], ["Y", 0.3761, 0.5574, 0.7169], ["O", 0.9897, 0.4624, 0.9593], ["O", 0.834, 0.7034, 0.9616], ["Hf", 0.1458, 0.496, 0.6585], ["O", 0.7508, 0.5867, 0.8689], ["O", 0.0593, 0.2256, 0.7695], ["Y", 0.6912, 0.6967, 0.662], ["O", 0.4318, 0.8198, 0.8071], ["O", 0.3579, 0.2166, 0.6328], ["O", 0.7741, 0.8018, 0.9028], ["Y", 0.642, 0.049, 0.9263], ["O", 0.8326, 0.1634, 0.6397], ["Hf", 0.9575, 0.7582, 0.878], ["O", 0.1329, 0.3121, 0.962], ["O", 0.9515, 0.6429, 0.749], ["Y", 0.1699, 0.116, 0.7807], ["O", 0.6577, 0.3284, 0.6352], ["Y", 0.9773, 0.2743, 0.7272], ["Y", 0.7494, 0.3863, 0.8831], ["Hf", 0.497, 0.7933, 0.7686], ["O", 0.483, 0.495, 0.9575], ["O", 0.1506, 0.4943, 0.7391], ["O", 0.6104, 0.7831, 0.8405], ["Y", 0.6116, 0.5777, 0.9159], ["O", 0.1756, 0.8242, 0.6353], ["O", 0.0176, 0.8364, 0.917], ["Hf", 0.8784, 0.4574, 0.8094], ["O", 0.4816, 0.0019, 0.9598], ["O", 0.8113, 0.1605, 0.9621], ["O", 0.8819, 0.855, 0.8514], ["Y", 0.954, 0.6204, 0.9379], ["O", 0.8735, 0.3494, 0.7733], ["O", 0.5306, 0.5238, 0.6338], ["O", 0.5768, 0.6907, 0.7449], ["O", 0.0553, 0.0121, 0.6357], ["Hf", 0.0481, 0.9593, 0.713], ["O", 0.6942, 0.8593, 0.9586], ["Hf", 0.8779, 0.8924, 0.9406], ["O", 0.239, 0.4326, 0.8429], ["Y", 0.7906, 0.4718, 0.7171], ["O", 0.3113, 0.6337, 0.6328], ["O", 0.2808, 0.6506, 0.687], ["O", 0.1218, 0.3691, 0.9025], ["O", 0.0982, 0.5598, 0.8103], ["O", 0.8843, 0.3834, 0.8468], ["Hf", 0.9704, 0.2896, 0.9344], ["O", 0.988, 0.5926, 0.891], ["Hf", 0.5032, 0.232, 0.8224], ["O", 0.9089, 0.0579, 0.7075], ["Hf", 0.8523, 0.9905, 0.8778], ["O", 0.2107, 0.0576, 0.7406], ["O", 0.4952, 0.0075, 0.6402], ["Y", 0.0167, 0.1545, 0.6605], ["O", 0.597, 0.3453, 0.7451], ["Y", 0.1509, 0.6849, 0.7221], ["O", 0.1491, 0.343, 0.6346], ["O", 0.3487, 0.3933, 0.7471], ["Hf", 0.716, 0.6691, 0.8331], ["Hf", 0.2329, 0.2893, 0.8705], ["O", 0.8417, 0.7016, 0.6327], ["O", 0.2936, 0.695, 0.8546], ["Y", 0.2604, 0.0259, 0.6569], ["Y", 0.5261, 0.4766, 0.7779], ["O", 0.1735, 0.1196, 0.6881], ["O", 0.4187, 0.0035, 0.905], ["O", 0.391, 0.5871, 0.7885], ["O", 0.4748, 0.1899, 0.6831], ["Y", 0.9852, 0.681, 0.6592], ["O", 0.3854, 0.0067, 0.8349], ["O", 0.0048, 0.5157, 0.6353], ["O", 0.7692, 0.2551, 0.7136], ["O", 0.0302, 0.1483, 0.8644], ["Y", 0.5694, 0.9817, 0.8381], ["Y", 0.3813, 0.2511, 0.7198], ["O", 0.4279, 0.428, 0.6899], ["O", 0.1141, 0.901, 0.794], ["O", 0.6404, 0.827, 0.6352], ["O", 0.3194, 0.2047, 0.8468], ["Y", 0.6693, 0.1919, 0.7594], ["Hf", 0.5137, 0.3667, 0.6575], ["O", 0.8467, 0.796, 0.6986], ["O", 0.9009, 0.0694, 0.9189], ["O", 0.7322, 0.4847, 0.9228]]}, "structure_after_r2scan": {"lattice_angstrom": [[9.567, 5.524, 0.0], [-9.567, 5.524, 0.0], [0.0, 0.0, 47.108]], "sites_fractional": [["Ga", 0.9995, 0.5018, 0.5952], ["Ga", 0.168, 0.8318, 0.5956], ["Ga", 0.0088, 0.9993, 0.5971], ["Ga", 0.1667, 0.336, 0.5954], ["Ga", 0.3297, 0.6619, 0.594], ["Ga", 0.3374, 0.1779, 0.5939], ["Ga", 0.5048, 0.5058, 0.5945], ["Ga", 0.6658, 0.8351, 0.5963], ["Ga", 0.4999, 0.0035, 0.5982], ["Ga", 0.6682, 0.3349, 0.5954], ["Ga", 0.8338, 0.6725, 0.5941], ["Ga", 0.8355, 0.1668, 0.5987], ["N", 0.166, 0.6663, 0.5811], ["N", 0.3353, 0.0048, 0.5833], ["N", 0.1676, 0.1708, 0.5815], ["N", 0.335, 0.4987, 0.5813], ["N", 0.4972, 0.836, 0.583], ["N", 0.5062, 0.3397, 0.5808], ["N", 0.668, 0.6725, 0.5809], ["N", 0.8381, 0.0014, 0.5841], ["N", 0.6684, 0.1657, 0.5835], ["N", 0.8333, 0.5026, 0.5822], ["N", 0.0048, 0.8351, 0.5812], ["N", 0.9971, 0.3335, 0.5824], ["Ga", 0.1662, 0.6667, 0.5402], ["Ga", 0.334, 0.0004, 0.5412], ["Ga", 0.1662, 0.1671, 0.5406], ["Ga", 0.3334, 0.4992, 0.5403], ["Ga", 0.4999, 0.8343, 0.5411], ["Ga", 0.5012, 0.3345, 0.5401], ["Ga", 0.6668, 0.6677, 0.5402], ["Ga", 0.8345, 0.0006, 0.5419], ["Ga", 0.6671, 0.166, 0.5415], ["Ga", 0.8333, 0.5003, 0.5407], ["Ga", 0.001, 0.8342, 0.5404], ["Ga", 0.999, 0.3328, 0.541], ["N", 0.0, 0.5, 0.5269], ["N", 0.1667, 0.8333, 0.5269], ["N", 0.0, 0.0, 0.5269], ["N", 0.1667, 0.3333, 0.5269], ["N", 0.3333, 0.6667, 0.5269], ["N", 0.3333, 0.1667, 0.5269], ["N", 0.5, 0.5, 0.5269], ["N", 0.6667, 0.8333, 0.5269], ["N", 0.5, 0.0, 0.5269], ["N", 0.6667, 0.3333, 0.5269], ["N", 0.8333, 0.6667, 0.5269], ["N", 0.8333, 0.1667, 0.5269], ["Ga", 0.0, 0.5, 0.4853], ["Ga", 0.1667, 0.8333, 0.4853], ["Ga", 0.0, 0.0, 0.4853], ["Ga", 0.1667, 0.3333, 0.4853], ["Ga", 0.3333, 0.6667, 0.4853], ["Ga", 0.3333, 0.1667, 0.4853], ["Ga", 0.5, 0.5, 0.4853], ["Ga", 0.6667, 0.8333, 0.4853], ["Ga", 0.5, 0.0, 0.4853], ["Ga", 0.6667, 0.3333, 0.4853], ["Ga", 0.8333, 0.6667, 0.4853], ["Ga", 0.8333, 0.1667, 0.4853], ["N", 0.1667, 0.6667, 0.4717], ["N", 0.3333, 1.0, 0.4717], ["N", 0.1667, 0.1667, 0.4717], ["N", 0.3333, 0.5, 0.4717], ["N", 0.5, 0.8333, 0.4717], ["N", 0.5, 0.3333, 0.4717], ["N", 0.6667, 0.6667, 0.4717], ["N", 0.8333, 1.0, 0.4717], ["N", 0.6667, 0.1667, 0.4717], ["N", 0.8333, 0.5, 0.4717], ["N", 0.0, 0.8333, 0.4717], ["N", 1.0, 0.3333, 0.4717], ["Ga", 0.1667, 0.6667, 0.4302], ["Ga", 0.3333, 1.0, 0.4302], ["Ga", 0.1667, 0.1667, 0.4302], ["Ga", 0.3333, 0.5, 0.4302], ["Ga", 0.5, 0.8333, 0.4302], ["Ga", 0.5, 0.3333, 0.4302], ["Ga", 0.6667, 0.6667, 0.4302], ["Ga", 0.8333, 1.0, 0.4302], ["Ga", 0.6667, 0.1667, 0.4302], ["Ga", 0.8333, 0.5, 0.4302], ["Ga", 0.0, 0.8333, 0.4302], ["Ga", 1.0, 0.3333, 0.4302], ["N", 0.0, 0.5, 0.4166], ["N", 0.1667, 0.8333, 0.4166], ["N", 0.0, 0.0, 0.4166], ["N", 0.1667, 0.3333, 0.4166], ["N", 0.3333, 0.6667, 0.4166], ["N", 0.3333, 0.1667, 0.4166], ["N", 0.5, 0.5, 0.4166], ["N", 0.6667, 0.8333, 0.4166], ["N", 0.5, 0.0, 0.4166], ["N", 0.6667, 0.3333, 0.4166], ["N", 0.8333, 0.6667, 0.4166], ["N", 0.8333, 0.1667, 0.4166], ["Ga", 0.0, 0.5, 0.3751], ["Ga", 0.1667, 0.8333, 0.3751], ["Ga", 0.0, 0.0, 0.3751], ["Ga", 0.1667, 0.3333, 0.3751], ["Ga", 0.3333, 0.6667, 0.3751], ["Ga", 0.3333, 0.1667, 0.3751], ["Ga", 0.5, 0.5, 0.3751], ["Ga", 0.6667, 0.8333, 0.3751], ["Ga", 0.5, 0.0, 0.3751], ["Ga", 0.6667, 0.3333, 0.3751], ["Ga", 0.8333, 0.6667, 0.3751], ["Ga", 0.8333, 0.1667, 0.3751], ["N", 0.1667, 0.6667, 0.3615], ["N", 0.3333, 1.0, 0.3615], ["N", 0.1667, 0.1667, 0.3615], ["N", 0.3333, 0.5, 0.3615], ["N", 0.5, 0.8333, 0.3615], ["N", 0.5, 0.3333, 0.3615], ["N", 0.6667, 0.6667, 0.3615], ["N", 0.8333, 1.0, 0.3615], ["N", 0.6667, 0.1667, 0.3615], ["N", 0.8333, 0.5, 0.3615], ["N", 0.0, 0.8333, 0.3615], ["N", 1.0, 0.3333, 0.3615], ["H", 0.3333, 1.0, 0.3398], ["H", 0.1667, 0.1667, 0.3398], ["H", 0.3333, 0.5, 0.3398], ["H", 0.5, 0.8333, 0.3398], ["H", 0.6667, 0.6667, 0.3398], ["H", 0.6667, 0.1667, 0.3398], ["H", 0.8333, 0.5, 0.3398], ["H", 0.0, 0.8333, 0.3398], ["H", 1.0, 0.3333, 0.3398], ["Ga", 0.9999, 0.4893, 0.9979], ["Ga", 0.1606, 0.8241, 0.0001], ["Ga", 0.0089, 0.002, 0.0015], ["Ga", 0.1591, 0.3266, 0.0002], ["Ga", 0.3331, 0.6652, 0.0062], ["Ga", 0.3331, 0.1657, 0.0002], ["Ga", 0.5002, 0.501, 0.9965], ["Ga", 0.6702, 0.835, 0.9965], ["Ga", 0.4945, 0.999, 0.9972], ["Ga", 0.6663, 0.3322, 0.0058], ["Ga", 0.8312, 0.6729, 0.9995], ["Ga", 0.8294, 0.1606, 0.9995], ["N", 0.1623, 0.6571, 0.0141], ["N", 0.3288, 0.9952, 0.0133], ["N", 0.1713, 0.17, 0.0151], ["N", 0.3315, 0.4961, 0.0127], ["N", 0.5021, 0.8344, 0.012], ["N", 0.5011, 0.3363, 0.0133], ["N", 0.6616, 0.6659, 0.0126], ["N", 0.8351, 0.9974, 0.0133], ["N", 0.6622, 0.163, 0.0136], ["N", 0.8358, 0.5022, 0.0116], ["N", 0.9993, 0.8299, 0.0149], ["N", 0.9945, 0.3271, 0.0143], ["Ga", 0.1647, 0.6656, 0.0556], ["Ga", 0.3327, 0.9993, 0.0545], ["Ga", 0.167, 0.1669, 0.0556], ["Ga", 0.3332, 0.4976, 0.055], ["Ga", 0.5028, 0.8356, 0.0547], ["Ga", 0.4986, 0.334, 0.0552], ["Ga", 0.6657, 0.6669, 0.0541], ["Ga", 0.8337, 0.9994, 0.0545], ["Ga", 0.6662, 0.1647, 0.0553], ["Ga", 0.8356, 0.5024, 0.0548], ["Ga", 0.0001, 0.8332, 0.0554], ["Ga", 0.9992, 0.3324, 0.0551], ["N", 0.0, 0.5, 0.0687], ["N", 0.1667, 0.8333, 0.0687], ["N", 0.0, 0.0, 0.0687], ["N", 0.1667, 0.3333, 0.0687], ["N", 0.3333, 0.6667, 0.0687], ["N", 0.3333, 0.1667, 0.0687], ["N", 0.5, 0.5, 0.0687], ["N", 0.6667, 0.8333, 0.0687], ["N", 0.5, 0.0, 0.0687], ["N", 0.6667, 0.3333, 0.0687], ["N", 0.8333, 0.6667, 0.0687], ["N", 0.8333, 0.1667, 0.0687], ["Ga", 0.0, 0.5, 0.1103], ["Ga", 0.1667, 0.8333, 0.1103], ["Ga", 0.0, 0.0, 0.1103], ["Ga", 0.1667, 0.3333, 0.1103], ["Ga", 0.3333, 0.6667, 0.1103], ["Ga", 0.3333, 0.1667, 0.1103], ["Ga", 0.5, 0.5, 0.1103], ["Ga", 0.6667, 0.8333, 0.1103], ["Ga", 0.5, 0.0, 0.1103], ["Ga", 0.6667, 0.3333, 0.1103], ["Ga", 0.8333, 0.6667, 0.1103], ["Ga", 0.8333, 0.1667, 0.1103], ["N", 0.1667, 0.6667, 0.1239], ["N", 0.3333, 1.0, 0.1239], ["N", 0.1667, 0.1667, 0.1239], ["N", 0.3333, 0.5, 0.1239], ["N", 0.5, 0.8333, 0.1239], ["N", 0.5, 0.3333, 0.1239], ["N", 0.6667, 0.6667, 0.1239], ["N", 0.8333, 1.0, 0.1239], ["N", 0.6667, 0.1667, 0.1239], ["N", 0.8333, 0.5, 0.1239], ["N", 0.0, 0.8333, 0.1239], ["N", 1.0, 0.3333, 0.1239], ["Ga", 0.1667, 0.6667, 0.1654], ["Ga", 0.3333, 1.0, 0.1654], ["Ga", 0.1667, 0.1667, 0.1654], ["Ga", 0.3333, 0.5, 0.1654], ["Ga", 0.5, 0.8333, 0.1654], ["Ga", 0.5, 0.3333, 0.1654], ["Ga", 0.6667, 0.6667, 0.1654], ["Ga", 0.8333, 1.0, 0.1654], ["Ga", 0.6667, 0.1667, 0.1654], ["Ga", 0.8333, 0.5, 0.1654], ["Ga", 0.0, 0.8333, 0.1654], ["Ga", 1.0, 0.3333, 0.1654], ["N", 0.0, 0.5, 0.179], ["N", 0.1667, 0.8333, 0.179], ["N", 0.0, 0.0, 0.179], ["N", 0.1667, 0.3333, 0.179], ["N", 0.3333, 0.6667, 0.179], ["N", 0.3333, 0.1667, 0.179], ["N", 0.5, 0.5, 0.179], ["N", 0.6667, 0.8333, 0.179], ["N", 0.5, 0.0, 0.179], ["N", 0.6667, 0.3333, 0.179], ["N", 0.8333, 0.6667, 0.179], ["N", 0.8333, 0.1667, 0.179], ["Ga", 0.0, 0.5, 0.2205], ["Ga", 0.1667, 0.8333, 0.2205], ["Ga", 0.0, 0.0, 0.2205], ["Ga", 0.1667, 0.3333, 0.2205], ["Ga", 0.3333, 0.6667, 0.2205], ["Ga", 0.3333, 0.1667, 0.2205], ["Ga", 0.5, 0.5, 0.2205], ["Ga", 0.6667, 0.8333, 0.2205], ["Ga", 0.5, 0.0, 0.2205], ["Ga", 0.6667, 0.3333, 0.2205], ["Ga", 0.8333, 0.6667, 0.2205], ["Ga", 0.8333, 0.1667, 0.2205], ["N", 0.1667, 0.6667, 0.2341], ["N", 0.3333, 1.0, 0.2341], ["N", 0.1667, 0.1667, 0.2341], ["N", 0.3333, 0.5, 0.2341], ["N", 0.5, 0.8333, 0.2341], ["N", 0.5, 0.3333, 0.2341], ["N", 0.6667, 0.6667, 0.2341], ["N", 0.8333, 1.0, 0.2341], ["N", 0.6667, 0.1667, 0.2341], ["N", 0.8333, 0.5, 0.2341], ["N", 0.0, 0.8333, 0.2341], ["N", 1.0, 0.3333, 0.2341], ["H", 0.3333, 1.0, 0.2558], ["H", 0.1667, 0.1667, 0.2558], ["H", 0.3333, 0.5, 0.2558], ["H", 0.5, 0.8333, 0.2558], ["H", 0.6667, 0.6667, 0.2558], ["H", 0.6667, 0.1667, 0.2558], ["H", 0.8333, 0.5, 0.2558], ["H", 0.0, 0.8333, 0.2558], ["H", 1.0, 0.3333, 0.2558], ["O", 0.7093, 0.5015, 0.6784], ["O", 0.2532, 0.1405, 0.9025], ["Y", 0.4572, 0.8034, 0.6576], ["O", 0.1518, 0.8716, 0.8627], ["Y", 0.2714, 0.982, 0.9387], ["O", 0.9178, 0.8947, 0.7502], ["O", 0.6767, 0.4099, 0.8082], ["Hf", 0.9319, 0.7572, 0.7768], ["O", 0.1279, 0.8463, 0.6937], ["O", 0.6905, 0.0127, 0.8776], ["Y", 0.2997, 0.3134, 0.9361], ["O", 0.5915, 0.7883, 0.6925], ["O", 0.3604, 0.7688, 0.7424], ["O", 0.0886, 0.3411, 0.6877], ["Y", 0.1045, 0.4982, 0.8663], ["O", 0.3932, 0.2441, 0.7904], ["O", 0.9945, 0.5403, 0.6917], ["O", 0.9284, 0.6583, 0.8166], ["O", 0.8061, 0.2666, 0.9119], ["Hf", 0.4088, 0.6304, 0.8301], ["Hf", 0.741, 0.8677, 0.7234], ["O", 0.5178, 0.5214, 0.8278], ["O", 0.4107, 0.4318, 0.8976], ["Y", 0.2026, 0.7944, 0.8222], ["Y", 0.1637, 0.4347, 0.781], ["O", 0.5566, 0.2182, 0.8638], ["Hf", 0.3351, 0.0597, 0.873], ["O", 0.0484, 0.0056, 0.964], ["O", 0.6648, 0.9709, 0.7513], ["Y", 0.6774, 0.1872, 0.6636], ["O", 0.3471, 0.1774, 0.9619], ["O", 0.1517, 0.786, 0.9624], ["O", 0.6126, 0.1355, 0.8043], ["O", 0.7333, 0.6855, 0.7897], ["Y", 0.3794, 0.5572, 0.7171], ["O", 0.9898, 0.4608, 0.959], ["O", 0.8358, 0.7022, 0.9611], ["Hf", 0.1427, 0.4945, 0.6588], ["O", 0.7578, 0.5869, 0.8669], ["O", 0.0625, 0.2203, 0.7681], ["Y", 0.6894, 0.6925, 0.662], ["O", 0.4275, 0.8164, 0.8064], ["O", 0.3596, 0.214, 0.6324], ["O", 0.7832, 0.8015, 0.9021], ["Y", 0.6401, 0.0513, 0.9251], ["O", 0.8325, 0.1619, 0.6389], ["Hf", 0.9575, 0.7585, 0.8782], ["O", 0.1336, 0.3111, 0.9618], ["O", 0.9528, 0.6409, 0.7478], ["Y", 0.173, 0.1122, 0.7806], ["O", 0.6574, 0.3229, 0.6347], ["Y", 0.9777, 0.2703, 0.7272], ["Y", 0.7518, 0.3882, 0.8822], ["Hf", 0.4992, 0.7926, 0.7682], ["O", 0.4823, 0.4949, 0.9579], ["O", 0.1518, 0.4904, 0.7387], ["O", 0.6102, 0.7839, 0.8388], ["Y", 0.613, 0.581, 0.9179], ["O", 0.1737, 0.8238, 0.6348], ["O", 0.0235, 0.8386, 0.9171], ["Hf", 0.8842, 0.4566, 0.8089], ["O", 0.4816, 0.0, 0.9591], ["O", 0.8102, 0.1568, 0.9614], ["O", 0.8845, 0.8572, 0.8508], ["Y", 0.957, 0.6196, 0.9374], ["O", 0.8778, 0.347, 0.7728], ["O", 0.5315, 0.5184, 0.6333], ["O", 0.5796, 0.6892, 0.7449], ["O", 0.0566, 0.0133, 0.635], ["Hf", 0.0493, 0.9583, 0.7127], ["O", 0.6952, 0.8529, 0.9577], ["Hf", 0.8823, 0.8926, 0.9402], ["O", 0.2417, 0.4317, 0.8427], ["Y", 0.7931, 0.4691, 0.7165], ["O", 0.3089, 0.6338, 0.6326], ["O", 0.2819, 0.6471, 0.6868], ["O", 0.125, 0.3674, 0.9028], ["O", 0.1028, 0.5577, 0.8094], ["O", 0.8892, 0.3851, 0.8467], ["Hf", 0.9711, 0.2867, 0.9341], ["O", 0.9913, 0.594, 0.8907], ["Hf", 0.5071, 0.2294, 0.8217], ["O", 0.9096, 0.0546, 0.7068], ["Hf", 0.8585, 0.9942, 0.8775], ["O", 0.2121, 0.0566, 0.74], ["O", 0.4964, 0.0047, 0.6395], ["Y", 0.0169, 0.1532, 0.6605], ["O", 0.5996, 0.3437, 0.7438], ["Y", 0.1532, 0.6817, 0.7218], ["O", 0.1461, 0.3423, 0.6342], ["O", 0.3516, 0.392, 0.7469], ["Hf", 0.7175, 0.672, 0.8326], ["Hf", 0.2374, 0.29, 0.8705], ["O", 0.8414, 0.7018, 0.6323], ["O", 0.2948, 0.6936, 0.8544], ["Y", 0.2608, 0.0241, 0.6571], ["Y", 0.5292, 0.475, 0.7777], ["O", 0.1739, 0.1179, 0.6875], ["O", 0.4188, 0.0025, 0.9042], ["O", 0.3921, 0.5851, 0.7877], ["O", 0.4744, 0.1859, 0.6825], ["Y", 0.9836, 0.6809, 0.6593], ["O", 0.3833, 0.0047, 0.8342], ["O", 0.0042, 0.5162, 0.6347], ["O", 0.7705, 0.2532, 0.7129], ["O", 0.0339, 0.1518, 0.8633], ["Y", 0.5662, 0.9771, 0.8382], ["Y", 0.3843, 0.2497, 0.7199], ["O", 0.4335, 0.4281, 0.6897], ["O", 0.1184, 0.8969, 0.7922], ["O", 0.637, 0.8211, 0.6348], ["O", 0.324, 0.2068, 0.8464], ["Y", 0.6717, 0.1915, 0.7593], ["Hf", 0.5154, 0.3632, 0.6575], ["O", 0.8479, 0.7928, 0.6978], ["O", 0.9073, 0.0709, 0.9185], ["O", 0.7356, 0.488, 0.9219]]}, "definitions": "The barrier for holes is the channel's valence edge less the insulator's, and that for electrons is the insulator's conduction edge less the channel's. By our own rule, the glass's valence edge passes over one filled level for every 20 anions, which in oxides usually puts it 0.2 to 0.7 eV under the highest, and with nitrogen can put it further. Its conduction edge passes over up to as many empty levels that are spread over fewer than ten atoms.", "run_times": ["r²SCAN and HSE06 on the channel's crystal (4 atoms): 11 s on 16 vCPUs (Intel Xeon).", "melt, quench and vibrations of the glass with PET-MAD, 6 runs (100 atoms): 817 to 2,435 s each on 4 vCPUs (AMD EPYC, Intel Xeon).", "r²SCAN relaxation of the glass in the DFT code, 6 runs (100 atoms): 162 to 617 s each on 16 vCPUs (AMD EPYC, Intel Xeon).", "levels of the glass in the DFT code, once with HSE06 and twice with dielectric-dependent PBE0, 6 runs (100 atoms): 438 to 1,400 s each on 16 vCPUs (AMD EPYC, Intel Xeon).", "melt and quench of the insulator on the channel with PET-MAD, 10 runs (285 atoms): 632 to 1,278 s each on 16 vCPUs (AMD EPYC, Intel Xeon).", "r²SCAN relaxation of the stack in the DFT code, 10 runs (375 atoms): 491 to 1,582 s each on 16 vCPUs (AMD EPYC, Intel Xeon)."]}